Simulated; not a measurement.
{"formula": "CsKSiSe2S", "space_group": "C2/m", "property": "effective masses", "method": {"name": "r²SCAN+rVV10 without spin–orbit coupling or phonons, as the bare bands' conductivity masses, averaged over each edge's carriers at 300 K", "program": "The DFT code and BoltzTraP2 26.3.1", "known_error": "We have no test on bands as narrow as its holes', whose masses depend strongly on the functional, and whose real carriers often hop as small polarons, while in our tests the electrons' masses of 12 semiconductors were 8% off HSE06's."}, "notes": ["A carrier's mass is the harmonic mean over directions.", "The distance to the next band is the least at one k-point, among the states within 0.1 eV of the edge.", "Coordinates of k are in the reciprocal axes of the conventional cell.", "The remaining notes are on the crystal's structure and ground state.", "The gap in r²SCAN+rVV10 is typically 20 to 30% too narrow, by our tests."], "values": {"electron_mass_mₑ": 1.1, "electron_masses_by_direction_mₑ": {"at 14° from [101]": 0.7, "along b": 0.92, "at 9° from [10−1]": 4.2}, "electron_density_of_states_mass_mₑ": 1.3, "effective_density_of_conduction_states_at_300_K_per_cm3": 3.9e+19, "conduction_bottom_at": "zone-boundary point k = (1, 0, −0.5)", "distance_to_the_next_conduction_band_eV": 0.67, "hole_mass_mₑ": 3.7, "hole_masses_by_direction_mₑ": {"along b": 3.1, "at 12° from the normal to the bc plane": 3.3, "at 12° from c": 5.6}, "hole_density_of_states_mass_mₑ": 5.7, "effective_density_of_valence_states_at_300_K_per_cm3": 3.4e+20, "valence_top_at": "Γ", "distance_to_the_next_valence_band_eV": 0.0}, "structure": {"cell": {"a": 13.846, "b": 7.025, "c": 10.1, "beta": 128.46}, "sites": [["Cs", "4i", 0.209, 0, 0.8227], ["K", "4i", 0.4182, 0, 0.642], ["Si", "4i", 0.1167, 0, 0.1797], ["Se", "4i", 0.1152, 0, 0.3975], ["Se", "4i", 0.3029, 0, 0.2469], ["S", "4g", 0, 0.2305, 0]], "relaxed_in": "r²SCAN+rVV10", "starting_structure": "a calculated one from the Open Quantum Materials Database"}, "ground_state": {"method": "r²SCAN+rVV10", "program": "dft", "energy_above_hull_meV_per_atom": 5, "magnetic_order": "none"}, "run_times": {"this_property": ["r²SCAN+rVV10 single point with band energies, 5 runs (12 atoms, 36 k-points): from 12 s (bands at 46 k-points) to 32 s (bands at 261 k-points) on 16 vCPUs (Intel Xeon), summing to 1.9 min.", "r²SCAN+rVV10 single point with band energies (12 atoms, 36 k-points, bands at 10 k-points): 18 s on 4 vCPUs (Intel Xeon).", "BoltzTraP2, band interpolation and Boltzmann transport (12 atoms, 7 bands, 570 irreducible k-points): 18 s on 4 vCPUs (AMD EPYC).", "Together these used 33 vCPU-minutes."]}}